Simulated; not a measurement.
{"series": "A molecule parts over two of the surface's atoms (the etchant: HF; the surface: fluorinated anatase TiO₂(101), with 5.2 terminal F and 5.2 bridging F per nm²; the site: 1; the cation's halogens: F₂; the atoms to which its halves are drawn: Ti and O)", "what_changes": "the proton's relay", "about": "These values are gathered from the members' own records, and the series may have further members that aren't given here. A pair of members is compared in the methods that have both. The methods disagree on it if two put it in opposite orders, each by more than any stated margin, and it's otherwise too close to tell if one is within that margin. Signs are counted likewise. A percentage is null where the mean size is within the margin. Agreement between methods doesn't show that they're right.", "quantities": [{"quantity": "the barrier from the lowest earlier minimum on the surface to the saddle, in eV", "methods_and_checks": ["Plane-wave PAW DFT on slabs in VASP 6.6.1, with no zero-point terms. A learned potential proposed the structures, r²SCAN+rVV10 converged them, and any other method is a single point on those. This sort of step hasn't been checked against measurements. Where 17 saddles from the same search were set against experiments, mostly for small molecules on silicon and metals, r²SCAN+rVV10's energy from the gas was off by 0.38 eV on average (70% of their mean size), and too low in 16. These checks, and any counts of repeated searches, are from calculations in our DFT code, another code. The quickest 26 of 28 steps that were searched afresh in both codes had the same sort of outcome, though in one a search found only a part of the path. Their r²SCAN+rVV10 barriers and other energies differed by a mean 0.018 eV (under 2%), and by at most 0.05 eV but for two reaction energies (0.13 and 0.28 eV), whose searches probably found different products. The other 2 weren't compared. RPBE has no dispersion term, so can put a state that dispersion binds, as it does a large adsorbed molecule, far too high. The methods' agreement is therefore also counted without it."], "members": [{"member": "HF", "r²SCAN+rVV10": 1.17, "HSE06-D3(BJ)": 1.47, "rev-vdW-DF2": 1.22, "RPBE": 1.76}, {"member": "none", "r²SCAN+rVV10": 1.07, "HSE06-D3(BJ)": 1.34, "rev-vdW-DF2": 1.1, "RPBE": 1.38}], "agreement": {"margin": 0.03, "all methods but RPBE": {"on_each_member's_sign": {"agree": 2, "disagree": 0}, "on_each_pair's_order": {"agree": 1, "disagree": 0}}, "all methods": {"on_each_member's_sign": {"agree": 2, "disagree": 0}, "on_each_pair's_order": {"agree": 1, "disagree": 0}}, "HSE06-D3(BJ) against r²SCAN+rVV10": {"on_each_member's_sign": {"agree": 2, "disagree": 0}, "on_each_pair's_order": {"agree": 1, "disagree": 0}, "mean_difference": 0.285, "mean_absolute_difference_as_percent_of_the_mean_size": 25.4, "mean_absolute_difference_in_changes_between_members_as_percent_of_their_mean_size": 30.0}, "rev-vdW-DF2 against r²SCAN+rVV10": {"on_each_member's_sign": {"agree": 2, "disagree": 0}, "on_each_pair's_order": {"agree": 1, "disagree": 0}, "mean_difference": 0.04, "mean_absolute_difference_as_percent_of_the_mean_size": 3.6, "mean_absolute_difference_in_changes_between_members_as_percent_of_their_mean_size": 20.0}, "RPBE against r²SCAN+rVV10": {"on_each_member's_sign": {"agree": 2, "disagree": 0}, "on_each_pair's_order": {"agree": 1, "disagree": 0}, "mean_difference": 0.45, "mean_absolute_difference_as_percent_of_the_mean_size": 40.2, "mean_absolute_difference_in_changes_between_members_as_percent_of_their_mean_size": 280.0}}}, {"quantity": "the largest rise on the whole way from the reactants to the products, any desorption included, in eV", "methods_and_checks": ["Plane-wave PAW DFT on slabs in VASP 6.6.1, with no zero-point terms. A learned potential proposed the structures, r²SCAN+rVV10 converged them, and any other method is a single point on those. This sort of step hasn't been checked against measurements. Where 17 saddles from the same search were set against experiments, mostly for small molecules on silicon and metals, r²SCAN+rVV10's energy from the gas was off by 0.38 eV on average (70% of their mean size), and too low in 16. These checks, and any counts of repeated searches, are from calculations in our DFT code, another code. The quickest 26 of 28 steps that were searched afresh in both codes had the same sort of outcome, though in one a search found only a part of the path. Their r²SCAN+rVV10 barriers and other energies differed by a mean 0.018 eV (under 2%), and by at most 0.05 eV but for two reaction energies (0.13 and 0.28 eV), whose searches probably found different products. The other 2 weren't compared. RPBE has no dispersion term, so can put a state that dispersion binds, as it does a large adsorbed molecule, far too high. The methods' agreement is therefore also counted without it."], "members": [{"member": "HF", "r²SCAN+rVV10": 1.17, "HSE06-D3(BJ)": 1.47, "rev-vdW-DF2": 1.22, "RPBE": 1.76}, {"member": "none", "r²SCAN+rVV10": 1.07, "HSE06-D3(BJ)": 1.34, "rev-vdW-DF2": 1.1, "RPBE": 1.38}], "agreement": {"margin": 0.03, "all methods but RPBE": {"on_each_member's_sign": {"agree": 2, "disagree": 0}, "on_each_pair's_order": {"agree": 1, "disagree": 0}}, "all methods": {"on_each_member's_sign": {"agree": 2, "disagree": 0}, "on_each_pair's_order": {"agree": 1, "disagree": 0}}, "HSE06-D3(BJ) against r²SCAN+rVV10": {"on_each_member's_sign": {"agree": 2, "disagree": 0}, "on_each_pair's_order": {"agree": 1, "disagree": 0}, "mean_difference": 0.285, "mean_absolute_difference_as_percent_of_the_mean_size": 25.4, "mean_absolute_difference_in_changes_between_members_as_percent_of_their_mean_size": 30.0}, "rev-vdW-DF2 against r²SCAN+rVV10": {"on_each_member's_sign": {"agree": 2, "disagree": 0}, "on_each_pair's_order": {"agree": 1, "disagree": 0}, "mean_difference": 0.04, "mean_absolute_difference_as_percent_of_the_mean_size": 3.6, "mean_absolute_difference_in_changes_between_members_as_percent_of_their_mean_size": 20.0}, "RPBE against r²SCAN+rVV10": {"on_each_member's_sign": {"agree": 2, "disagree": 0}, "on_each_pair's_order": {"agree": 1, "disagree": 0}, "mean_difference": 0.45, "mean_absolute_difference_as_percent_of_the_mean_size": 40.2, "mean_absolute_difference_in_changes_between_members_as_percent_of_their_mean_size": 280.0}}}, {"quantity": "the saddle's energy from the gas, in eV", "methods_and_checks": ["Plane-wave PAW DFT on slabs in VASP 6.6.1, with no zero-point terms. A learned potential proposed the structures, r²SCAN+rVV10 converged them, and any other method is a single point on those. This sort of step hasn't been checked against measurements. Where 17 saddles from the same search were set against experiments, mostly for small molecules on silicon and metals, r²SCAN+rVV10's energy from the gas was off by 0.38 eV on average (70% of their mean size), and too low in 16. These checks, and any counts of repeated searches, are from calculations in our DFT code, another code. The quickest 26 of 28 steps that were searched afresh in both codes had the same sort of outcome, though in one a search found only a part of the path. Their r²SCAN+rVV10 barriers and other energies differed by a mean 0.018 eV (under 2%), and by at most 0.05 eV but for two reaction energies (0.13 and 0.28 eV), whose searches probably found different products. The other 2 weren't compared. RPBE has no dispersion term, so can put a state that dispersion binds, as it does a large adsorbed molecule, far too high. The methods' agreement is therefore also counted without it."], "members": [{"member": "HF", "r²SCAN+rVV10": 0.44, "HSE06-D3(BJ)": 0.9, "rev-vdW-DF2": 0.65, "RPBE": 1.66}, {"member": "none", "r²SCAN+rVV10": 0.8, "HSE06-D3(BJ)": 1.13, "rev-vdW-DF2": 0.9, "RPBE": 1.38}], "agreement": {"margin": 0.03, "all methods but RPBE": {"on_each_member's_sign": {"agree": 2, "disagree": 0}, "on_each_pair's_order": {"agree": 1, "disagree": 0}}, "all methods": {"on_each_member's_sign": {"agree": 2, "disagree": 0}, "on_each_pair's_order": {"agree": 0, "disagree": 1}}, "HSE06-D3(BJ) against r²SCAN+rVV10": {"on_each_member's_sign": {"agree": 2, "disagree": 0}, "on_each_pair's_order": {"agree": 1, "disagree": 0}, "mean_difference": 0.395, "mean_absolute_difference_as_percent_of_the_mean_size": 63.7, "mean_absolute_difference_in_changes_between_members_as_percent_of_their_mean_size": 36.1}, "rev-vdW-DF2 against r²SCAN+rVV10": {"on_each_member's_sign": {"agree": 2, "disagree": 0}, "on_each_pair's_order": {"agree": 1, "disagree": 0}, "mean_difference": 0.155, "mean_absolute_difference_as_percent_of_the_mean_size": 25.0, "mean_absolute_difference_in_changes_between_members_as_percent_of_their_mean_size": 30.6}, "RPBE against r²SCAN+rVV10": {"on_each_member's_sign": {"agree": 2, "disagree": 0}, "on_each_pair's_order": {"agree": 0, "disagree": 1}, "mean_difference": 0.9, "mean_absolute_difference_as_percent_of_the_mean_size": 145.2, "mean_absolute_difference_in_changes_between_members_as_percent_of_their_mean_size": 177.8}}}, {"quantity": "the adsorption energy, in eV", "methods_and_checks": ["Plane-wave PAW DFT on slabs in VASP 6.6.1, with no zero-point terms. A learned potential proposed the structures, r²SCAN+rVV10 converged them, and any other method is a single point on those. This sort of step hasn't been checked against measurements. Where 17 saddles from the same search were set against experiments, mostly for small molecules on silicon and metals, r²SCAN+rVV10's energy from the gas was off by 0.38 eV on average (70% of their mean size), and too low in 16. These checks, and any counts of repeated searches, are from calculations in our DFT code, another code. The quickest 26 of 28 steps that were searched afresh in both codes had the same sort of outcome, though in one a search found only a part of the path. Their r²SCAN+rVV10 barriers and other energies differed by a mean 0.018 eV (under 2%), and by at most 0.05 eV but for two reaction energies (0.13 and 0.28 eV), whose searches probably found different products. The other 2 weren't compared. RPBE has no dispersion term, so can put a state that dispersion binds, as it does a large adsorbed molecule, far too high. The methods' agreement is therefore also counted without it."], "members": [{"member": "HF", "r²SCAN+rVV10": -0.73, "HSE06-D3(BJ)": -0.58, "rev-vdW-DF2": -0.58, "RPBE": -0.1}, {"member": "none", "r²SCAN+rVV10": -0.26, "HSE06-D3(BJ)": -0.2, "rev-vdW-DF2": -0.2, "RPBE": 0.01}], "agreement": {"margin": 0.03, "all methods but RPBE": {"on_each_member's_sign": {"agree": 2, "disagree": 0}, "on_each_pair's_order": {"agree": 1, "disagree": 0}}, "all methods": {"on_each_member's_sign": {"agree": 1, "disagree": 0, "too_close_to_tell": 1}, "on_each_pair's_order": {"agree": 1, "disagree": 0}}, "HSE06-D3(BJ) against r²SCAN+rVV10": {"on_each_member's_sign": {"agree": 2, "disagree": 0}, "on_each_pair's_order": {"agree": 1, "disagree": 0}, "mean_difference": 0.105, "mean_absolute_difference_as_percent_of_the_mean_size": 21.2, "mean_absolute_difference_in_changes_between_members_as_percent_of_their_mean_size": 19.1}, "rev-vdW-DF2 against r²SCAN+rVV10": {"on_each_member's_sign": {"agree": 2, "disagree": 0}, "on_each_pair's_order": {"agree": 1, "disagree": 0}, "mean_difference": 0.105, "mean_absolute_difference_as_percent_of_the_mean_size": 21.2, "mean_absolute_difference_in_changes_between_members_as_percent_of_their_mean_size": 19.1}, "RPBE against r²SCAN+rVV10": {"on_each_member's_sign": {"agree": 1, "disagree": 0, "too_close_to_tell": 1}, "on_each_pair's_order": {"agree": 1, "disagree": 0}, "mean_difference": 0.45, "mean_absolute_difference_as_percent_of_the_mean_size": 90.9, "mean_absolute_difference_in_changes_between_members_as_percent_of_their_mean_size": 76.6}}}, {"quantity": "the reaction energy, in eV", "methods_and_checks": ["Plane-wave PAW DFT on slabs in VASP 6.6.1, with no zero-point terms. A learned potential proposed the structures, r²SCAN+rVV10 converged them, and any other method is a single point on those. This sort of step hasn't been checked against measurements. Where 17 saddles from the same search were set against experiments, mostly for small molecules on silicon and metals, r²SCAN+rVV10's energy from the gas was off by 0.38 eV on average (70% of their mean size), and too low in 16. These checks, and any counts of repeated searches, are from calculations in our DFT code, another code. The quickest 26 of 28 steps that were searched afresh in both codes had the same sort of outcome, though in one a search found only a part of the path. Their r²SCAN+rVV10 barriers and other energies differed by a mean 0.018 eV (under 2%), and by at most 0.05 eV but for two reaction energies (0.13 and 0.28 eV), whose searches probably found different products. The other 2 weren't compared. RPBE has no dispersion term, so can put a state that dispersion binds, as it does a large adsorbed molecule, far too high. The methods' agreement is therefore also counted without it. A relay comes back unchanged, so it can't change this energy. Any differences here only show which forms of the surface and the product each case's search found."], "members": [{"member": "HF", "r²SCAN+rVV10": 0.4, "HSE06-D3(BJ)": 0.7, "rev-vdW-DF2": 0.55, "RPBE": 1.0}, {"member": "none", "note": "Its path ends as *TiF₂–F + H (on 1 O). ", "r²SCAN+rVV10": 0.4, "HSE06-D3(BJ)": 0.7, "rev-vdW-DF2": 0.54, "RPBE": 0.98}], "agreement": {"margin": 0.03, "all methods but RPBE": {"on_each_member's_sign": {"agree": 2, "disagree": 0}, "on_each_pair's_order": {"agree": 0, "disagree": 0, "too_close_to_tell": 1}}, "all methods": {"on_each_member's_sign": {"agree": 2, "disagree": 0}, "on_each_pair's_order": {"agree": 0, "disagree": 0, "too_close_to_tell": 1}}, "HSE06-D3(BJ) against r²SCAN+rVV10": {"on_each_member's_sign": {"agree": 2, "disagree": 0}, "on_each_pair's_order": {"agree": 0, "disagree": 0, "too_close_to_tell": 1}, "mean_difference": 0.3, "mean_absolute_difference_as_percent_of_the_mean_size": 75.0, "mean_absolute_difference_in_changes_between_members_as_percent_of_their_mean_size": null}, "rev-vdW-DF2 against r²SCAN+rVV10": {"on_each_member's_sign": {"agree": 2, "disagree": 0}, "on_each_pair's_order": {"agree": 0, "disagree": 0, "too_close_to_tell": 1}, "mean_difference": 0.145, "mean_absolute_difference_as_percent_of_the_mean_size": 36.2, "mean_absolute_difference_in_changes_between_members_as_percent_of_their_mean_size": null}, "RPBE against r²SCAN+rVV10": {"on_each_member's_sign": {"agree": 2, "disagree": 0}, "on_each_pair's_order": {"agree": 0, "disagree": 0, "too_close_to_tell": 1}, "mean_difference": 0.59, "mean_absolute_difference_as_percent_of_the_mean_size": 147.5, "mean_absolute_difference_in_changes_between_members_as_percent_of_their_mean_size": null}}}]}